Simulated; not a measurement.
{"formula": "RbPO3", "space_group": "Cmcm", "property": "band gap", "method": {"name": "HSE06, without phonons or spin–orbit coupling, but for the values that name the coupling", "program": "dft"}, "structure": {"cell": {"a": 5.969, "b": 12.996, "c": 4.83}, "sites": [["Rb", "4c", 0, 0.3459, 0.25], ["P", "4c", 0, 0.0792, 0.25], ["O", "4a", 0, 0, 0], ["O", "8g", 0.215, 0.1372, 0.25]], "relaxed_in": "r²SCAN", "starting_structure": "a calculated one from the Materials Project"}, "values": {"band_gap_eV": 6.36, "gap_type": "direct", "valence_top_at": "Γ", "conduction_bottom_at": "Γ", "least_direct_gap_eV": 6.36, "band_gap_with_spin_orbit_eV": 6.36}, "ground_state": {"method": "r²SCAN", "program": "dft", "energy_above_hull_meV_per_atom": 67, "band_gap_eV": 5.27, "magnetic_order": "none"}, "notes_on_the_results": {"notes": ["Spin–orbit coupling doesn't change the gap in r²SCAN on this structure, and so is taken not to change HSE06's.", "The remaining notes are on the crystal's structure and ground state.", "The crystal lies 67 meV per atom above another structure of this formula, a measured one (COD 2310557) in space group P2_1/c."], "on_the_method": {"known_error": "In our tests on 19 crystals other than halides to which it gave over 6 eV, HSE06 missed the measured gap, mostly an edge of absorption, by 0.65 eV on average, and was usually too narrow."}}, "run_times": {"this_property": ["HSE06 single point with band energies (10 atoms, 36 k-points, bands at 3 k-points): 9 s on 16 vCPUs (AMD EPYC).", "r²SCAN+SOC single point with band energies (10 atoms, 48 k-points, with a search for the band edges over many further k-points): 6 s on 16 vCPUs (AMD EPYC).", "Together these used 4.0 vCPU-minutes.", "Of these, the runs added for a study of the band edges with spin–orbit coupling (methods run: r²SCAN+SOC) used 96 vCPU-seconds.", "A calculation may also rest on runs that weren't added for it."]}}